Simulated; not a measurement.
{"formula": "Mg3CdTe4", "space_group": "P-43m", "property": "a dopant's or impurity's charge states, levels and formation energy", "of": {"defect": "Ge on Cd's site"}, "series": ["Guests on Cd's site in Mg3CdTe4 (P-43m)", "Ge on Cd's site in different crystals"], "results": {"r²SCAN+rVV10": {"method": {"name": "r²SCAN+rVV10 supercell at one k-point, searched from several starting structures in PBEsol, corrected for its size, and set against HSE06's band edges, with the energies of the states that are stable or nearly so from a larger supercell of 96 atoms", "program": "VASP 6.6.1 for the supercells and the alignment of the band edges, and our DFT code for the host's permittivities, gap in HSE06 and competing phases, with our own scripts for the search, the relaxations and the size correction", "known_error": "As it's run here, against 16 measured levels of s and p elements on a site (12 in Si or Ge), this method was 0.09 eV off on average, or 7% of the gap (34% at worst), where guessing mid-gap is 31% off. That passed our mark. It gave no value for 2 more. The tests of the method as it's run here weren't blind: the calculation, and our rules for which values count, were refined after results on those cases had been seen, though nothing was fitted to them. Formation energies were checked only for 8 interstitial 3d metals in Si, and were 0.43 eV (16%) from measured ones on average, and mostly too low.", "formation_energies": "They are VASP's, all raised by 0.03 eV, which is our DFT code's difference from it on single points at a charge of 0, each with its own elements. That is because VASP's PAW files here are lighter."}, "values": {"host_band_gap_in_HSE06_eV": 2.75, "stable_charges": [2, 1, 0], "transition_levels": [{"charges": "+2/+1", "above_valence_band_eV": 0.59, "below_conduction_band_eV": 2.16}, {"charges": "+1/0", "above_valence_band_eV": 1.08, "below_conduction_band_eV": 1.68}], "formation_energy_with_fermi_level_at_valence_band_top_eV": {"+2": -0.74, "+1": -0.15, "0": 0.93, "-1": 3.82, "-2": 7.04}, "formation_energy_with_fermi_level_in_mid_gap_eV": 0.93, "growth_for_these_energies": {"favours_the_defect": "most", "chemical_potentials_from_elements_at_0_K_eV": {"Ge": 0.0, "Cd": -0.9}, "in_equilibrium_with": ["solid GeTe from Alexandria", "solid CdTe from the Materials Project"]}, "unpaired_electrons": {"+2": 0, "+1": 1, "0": 0}}, "bader_charges": {"method": "Bader's partition of r²SCAN+rVV10's density in our DFT code, on VASP's structures and spins, in units of e. They are usually much smaller than formal charges.", "by_the_cell's_charge": {"+2": {"guest": 0.54, "atom_that_it_replaces": 0.62, "nearest_neighbours": [{"element": "Te", "count": 4, "mean_charge": -0.98, "in_the_perfect_crystal": -1.36}]}, "+1": {"guest": 0.5, "atom_that_it_replaces": 0.62, "nearest_neighbours": [{"element": "Te", "count": 4, "mean_charge": -1.15, "in_the_perfect_crystal": -1.36}]}, "0": {"guest": 0.51, "atom_that_it_replaces": 0.62, "nearest_neighbours": [{"element": "Te", "count": 4, "mean_charge": -1.33, "in_the_perfect_crystal": -1.36}]}}}, "second_code": {"method": "Our DFT code repeated the stable states in r²SCAN+rVV10 as single points on VASP's structures and spins, with its own PAW files and its own energies of the elements. It then searched each for a lower electronic state, with the spin free and the atoms held. The structures, the band edges, any change in a larger supercell and any hydrogen-like estimate are taken from the first calculation, so those aren't checked.", "levels_above_valence_band": {"(+2/+1)": {"VASP_eV": 0.59, "dft_eV": 0.62, "difference_as_percent_of_the_gap": 0.9}, "(+1/0)": {"VASP_eV": 1.08, "dft_eV": 1.09, "difference_as_percent_of_the_gap": 0.7}}, "formation_energy_from_the_elements_in_mid_gap": {"VASP_eV": 1.8, "dft_eV": 1.83, "difference_as_percent": 1.8}, "search_by_charge": {"+2": "It found no state more than 0.05 eV lower.", "+1": "It found no state more than 0.05 eV lower.", "0": "It found no state more than 0.05 eV lower."}}, "g0w0": {"method": "Our DFT code ran G₀W₀ from r²SCAN, without spin–orbit coupling, on the host's own cell, with a k-mesh of 3×3×3, and on the defect's closed shells, with the supercell's 48 sites and one k-point. A closed shell's quasiparticle gives the level with the atoms held, and our own code corrects that for the cell's size, taking its charge as a point. VASP's energy of the relaxation that follows is added where an electron leaves, and subtracted where one arrives. A level that takes several electrons at once is the mean of its steps. These levels weren't converged in the cell's size or checked against measurements, and a d or f level can depend strongly on the functional from which G₀W₀ starts.", "host's_gap_eV": 3.29, "levels": {"(+2/+1)": {"r²SCAN+rVV10's_level_as_percent_of_HSE06's_gap": 22, "G₀W₀'s_level_above_its_valence_band_eV": 0.94, "as_percent_of_its_gap": 29, "steps": [{"from_charge": 2, "to_charge": 1, "G₀W₀'s_level_with_the_atoms_held_eV": 1.37, "r²SCAN+rVV10's_relaxation_energy_eV": 0.41, "change_in_a_larger_supercell_eV": -0.02}]}, "(+1/0)": {"r²SCAN+rVV10's_level_as_percent_of_HSE06's_gap": 39, "G₀W₀'s_level_above_its_valence_band_eV": 1.31, "as_percent_of_its_gap": 40, "steps": [{"from_charge": 0, "to_charge": 1, "G₀W₀'s_level_with_the_atoms_held_eV": 1.01, "r²SCAN+rVV10's_relaxation_energy_eV": 0.3, "change_in_a_larger_supercell_eV": -0.01}]}}}}, "HSE06": {"method": {"name": "HSE06 supercell at one k-point, with the atoms relaxed from where r²SCAN+rVV10 left them after a search in PBEsol, and corrected for its size, with r²SCAN+rVV10's changes of energy in a larger supercell of 96 atoms", "program": "Our DFT code, after the semilocal runs in VASP 6.6.1, with our own scripts for the search, the relaxations and the size correction", "known_error": "As it's run here, against 18 measured levels of s and p elements on a site (13 in Si or Ge), this method was 0.08 eV off on average, or 9% of the gap (36% at worst), and mostly too high, where guessing mid-gap is 32% off. That passed our mark. The tests of the method as it's run here weren't blind: the calculation, and our rules for which values count, were refined after results on those cases had been seen, though nothing was fitted to them."}, "values": {"host_band_gap_eV": 2.75, "stable_charges": [2, 1, 0], "transition_levels": [{"charges": "+2/+1", "above_valence_band_eV": 0.65, "below_conduction_band_eV": 2.1}, {"charges": "+1/0", "above_valence_band_eV": 1.04, "below_conduction_band_eV": 1.71}], "capture_of_a_carrier": {"charge_before": 1, "captures": "electron", "zero_phonon_line_eV": 1.71, "relaxation_energy_eV": 0.37, "mean_phonon_energy_meV": 22, "huang_rhys_factor": 17.1, "classical_barrier_to_nonradiative_capture_eV": 1.19, "emission_peak_if_radiative_eV": 1.34, "emission_width_at_300_K_eV": 0.34}}}, "DD-RSH-CAM": {"method": {"name": "DD-RSH-CAM supercell at one k-point, with the atoms relaxed from where r²SCAN+rVV10 left them after a search in PBEsol, and corrected for its size, with r²SCAN+rVV10's changes of energy in a larger supercell of 96 atoms", "program": "Our DFT code, after the semilocal runs in VASP 6.6.1, with our own scripts for the search, the relaxations and the size correction", "known_error": "As it's run here, against 16 measured levels of s and p elements on a site (13 in Si or Ge), this method was 0.10 eV off on average, or 10% of the gap (42% at worst), and mostly too high, where guessing mid-gap is 31% off. That passed our mark. It gave no value for 2 more. The tests of the method as it's run here weren't blind: the calculation, and our rules for which values count, were refined after results on those cases had been seen, though nothing was fitted to them."}, "values": {"host_band_gap_eV": 3.36, "stable_charges": [2, 1, 0, -1], "transition_levels": [{"charges": "+2/+1", "above_valence_band_eV": 1.03, "below_conduction_band_eV": 2.32}, {"charges": "+1/0", "above_valence_band_eV": 1.4, "below_conduction_band_eV": 1.95}, {"charges": "0/-1", "above_valence_band_eV": 3.24, "below_conduction_band_eV": 0.12}], "capture_of_a_carrier": {"charge_before": 1, "captures": "electron", "zero_phonon_line_eV": 1.95, "relaxation_energy_eV": 0.41, "mean_phonon_energy_meV": 22, "huang_rhys_factor": 19.0, "classical_barrier_to_nonradiative_capture_eV": 1.46, "emission_peak_if_radiative_eV": 1.54, "emission_width_at_300_K_eV": 0.35}}}}, "formation_energy_from_the_elements_in_mid_gap": {"about": "The guest comes from its element at 0 K, and any atom that it replaces returns to its own, so no compound limits their chemical potentials. The Fermi level is in the middle of HSE06's gap, and each method has its own lowest charge there. The elements have r²SCAN's structures and magnetic orders in each method, but for weak moments and moves worth under 0.05 eV, and any change that r²SCAN found in a larger supercell is added in each. Unless it's noted otherwise, the r²SCAN and rev-vdW-DF2 values are VASP's, shifted by our DFT code's difference from it on single points in r²SCAN. The HSE06 value comes from the same code and supercells as its levels, with no dispersion forces. The rev-vdW-DF2 value comes from single points in VASP on r²SCAN's structures and spins, at each charge within 0.5 eV of the lowest in r²SCAN. HSE06's and rev-vdW-DF2's formation energies haven't been checked against measurements.", "r²SCAN+rVV10": {"program": "VASP, shifted towards our DFT code", "charge": 0, "energy_eV": 1.83}, "HSE06": {"program": "our DFT code", "charge": 0, "energy_eV": 1.85, "by_charge_with_fermi_level_at_valence_band_top_eV": {"+2": 0.15, "+1": 0.81, "0": 1.85}}, "rev-vdW-DF2": {"program": "VASP, shifted towards our DFT code", "charge": 0, "energy_eV": 1.34}, "agreement": {"on_the_sign": "they agree", "spread_eV": 0.51, "spread_as_percent_of_the_mean_size": 30}}, "explaining_quantities": {"about": "These are for the first supercell, and the charges that came out stable, except those whose energy is only an estimate. Each functional relaxes from the last one's structure, and stops once it's predicted to gain under 8 meV more (16 in r²SCAN, after its first step), so distances may be a few hundredths of an Å off its own minimum, or still the last one's. One k-point can split bonds that should be equal, by as much as 6% for a soft centre in a narrow gap, and so a splitting of that size doesn't show a real distortion. A guest's move off its site may be false too. Orbitals are Kohn–Sham ones at the supercell's one k-point, which misses the band edges, and count from that functional's own valence-band top with no correction for the cell's charge, so they aren't transition levels. The nearest atoms needn't all be bonded.", "host_band_edges_on_r²SCAN+rVV10's_structure_with_the_mean_potentials_aligned": {"r²SCAN+rVV10": {"valence_band_top_eV": 0.0, "conduction_band_bottom_eV": 2.4}, "HSE06": {"valence_band_top_eV": -0.29, "conduction_band_bottom_eV": 2.46}}, "host_static_permittivity_in_r²SCAN_principal_values": [7.9, 7.9, 7.9], "r²SCAN+rVV10": {"moments_and_shares": "within VASP's atomic spheres", "nearest_atoms_of_the_replaced_atom_Å": {"Te": [2.83, 2.83, 2.83, 2.83]}, "by_charge": {"+2": {"nearest_atoms_Å": {"Te": [2.63, 2.64, 2.64, 2.64]}, "guest_off_its_site_Å": 0.01, "largest_move_of_a_host_atom_Å": 0.2, "the_cell's_moment_μB": 0, "highest_filled_orbital": {"eV": -0.36, "percent_on_the_guest": 0}, "lowest_empty_orbital": {"eV": 0.98, "percent_on_the_guest": 29}}, "+1": {"no_atom_moved_in_this_functional": true, "nearest_atoms_Å": {"Te": [2.78, 2.78, 2.78, 2.79]}, "guest_off_its_site_Å": 0.0, "largest_move_of_a_host_atom_Å": 0.05, "the_cell's_moment_μB": 1, "moment_on_the_guest_μB": 0.12, "highest_filled_orbital": {"eV": 0.64, "percent_on_the_guest": 24}, "lowest_empty_orbital": {"eV": 1.04, "percent_on_the_guest": 26}}, "0": {"no_atom_moved_in_this_functional": true, "nearest_atoms_Å": {"Te": [2.89, 2.9, 2.9, 2.9]}, "guest_off_its_site_Å": 0.02, "largest_move_of_a_host_atom_Å": 0.08, "the_cell's_moment_μB": 0, "highest_filled_orbital": {"eV": 0.86, "percent_on_the_guest": 23}, "lowest_empty_orbital": {"eV": 2.99, "percent_on_the_guest": 32}}}}, "HSE06": {"moments_and_shares": "Hirshfeld's and Voronoi's, in our DFT code", "nearest_atoms_of_the_replaced_atom_Å": {"Te": [2.83, 2.83, 2.83, 2.83]}, "by_charge": {"+2": {"no_atom_moved_in_this_functional": true, "nearest_atoms_Å": {"Te": [2.63, 2.64, 2.64, 2.64]}, "guest_off_its_site_Å": 0.01, "largest_move_of_a_host_atom_Å": 0.2, "the_cell's_moment_μB": 0, "highest_filled_orbital": {"eV": -0.38, "percent_on_the_guest": 0}, "lowest_empty_orbital": {"eV": 1.46, "percent_on_the_guest": 18}}, "+1": {"nearest_atoms_Å": {"Te": [2.76, 2.76, 2.76, 2.76]}, "guest_off_its_site_Å": 0.0, "largest_move_of_a_host_atom_Å": 0.08, "the_cell's_moment_μB": 1, "moment_on_the_guest_μB": 0.13, "highest_filled_orbital": {"eV": 0.84, "percent_on_the_guest": 16}, "lowest_empty_orbital": {"eV": 1.52, "percent_on_the_guest": 17}}, "0": {"no_atom_moved_in_this_functional": true, "nearest_atoms_Å": {"Te": [2.89, 2.9, 2.9, 2.9]}, "guest_off_its_site_Å": 0.02, "largest_move_of_a_host_atom_Å": 0.08, "the_cell's_moment_μB": 0, "highest_filled_orbital": {"eV": 0.94, "percent_on_the_guest": 14}, "lowest_empty_orbital": {"eV": 3.43, "percent_on_the_guest": 24}}}}, "DD-RSH-CAM": {"moments_and_shares": "Hirshfeld's and Voronoi's, in our DFT code", "nearest_atoms_of_the_replaced_atom_Å": {"Te": [2.84, 2.84, 2.84, 2.84]}, "by_charge": {"+2": {"nearest_atoms_Å": {"Te": [2.62, 2.62, 2.62, 2.62]}, "guest_off_its_site_Å": 0.02, "largest_move_of_a_host_atom_Å": 0.23, "the_cell's_moment_μB": 0, "highest_filled_orbital": {"eV": -0.39, "percent_on_the_guest": 0}, "lowest_empty_orbital": {"eV": 2.16, "percent_on_the_guest": 18}}, "+1": {"nearest_atoms_Å": {"Te": [2.75, 2.75, 2.75, 2.75]}, "guest_off_its_site_Å": 0.0, "largest_move_of_a_host_atom_Å": 0.09, "the_cell's_moment_μB": 1, "moment_on_the_guest_μB": 0.14, "highest_filled_orbital": {"eV": 0.97, "percent_on_the_guest": 17}, "lowest_empty_orbital": {"eV": 2.14, "percent_on_the_guest": 17}}, "0": {"no_atom_moved_in_this_functional": true, "nearest_atoms_Å": {"Te": [2.9, 2.9, 2.9, 2.9]}, "guest_off_its_site_Å": 0.02, "largest_move_of_a_host_atom_Å": 0.08, "the_cell's_moment_μB": 0, "highest_filled_orbital": {"eV": 1.04, "percent_on_the_guest": 15}, "lowest_empty_orbital": {"eV": 3.99, "percent_on_the_guest": 25}}, "-1": {"nearest_atoms_Å": {"Te": [2.88, 2.89, 2.91], "Mg": [3.56]}, "guest_off_its_site_Å": 1.16, "largest_move_of_a_host_atom_Å": 0.31, "the_cell's_moment_μB": 1, "moment_on_the_guest_μB": 0.58, "highest_filled_orbital": {"eV": 1.93, "percent_on_the_guest": 49}, "lowest_empty_orbital": {"eV": 3.84, "percent_on_the_guest": 42}}}}}, "structure": {"host": {"relaxed_in": "r²SCAN+rVV10", "relaxed_by": "our DFT code", "cell": {"a": 6.458}, "sites": [["Mg", "3c", 0, 0.5, 0.5], ["Cd", "1a", 0, 0, 0], ["Te", "4e", 0.2529, 0.2529, 0.2529]], "starting_structure": "an ordered model of a disordered alloy, made by putting other elements into a structure from the Materials Project or the Crystallography Open Database and relaxing it with the learned potential PET-OMat"}, "defect_in_r²SCAN+rVV10": {"supercell_vectors_Å": [[6.458, -6.458, 6.458], [6.458, -6.458, -6.458], [6.458, 12.917, 0.0]], "the_16_nearest_atoms_from_the_guest_by_charge_Å": {"+2": [["Te", -1.53, -1.51, 1.52], ["Te", 1.53, 1.52, 1.52], ["Te", -1.53, 1.53, -1.51], ["Te", 1.53, -1.52, -1.52], ["Mg", -0.09, -3.24, -3.23], ["Mg", 3.24, 0.1, -3.23], ["Mg", 0.09, 3.24, -3.23], ["Mg", -3.24, -0.09, -3.23], ["Mg", 0.07, -3.26, 3.22], ["Mg", -0.07, 3.27, 3.22], ["Mg", -3.26, 0.08, 3.23], ["Mg", 3.26, -0.07, 3.23], ["Mg", 3.24, -3.25, 0.08], ["Mg", -3.26, -3.24, -0.09], ["Mg", 3.26, 3.25, -0.09], ["Mg", -3.24, 3.26, 0.08]], "+1": [["Te", 1.61, 1.6, 1.61], ["Te", -1.61, -1.61, 1.61], ["Te", -1.61, 1.61, -1.61], ["Te", 1.61, -1.61, -1.61], ["Mg", 0.05, 3.24, -3.23], ["Mg", 3.24, 0.05, -3.23], ["Mg", -3.24, -0.05, -3.23], ["Mg", -0.05, -3.25, -3.23], ["Mg", -0.03, 3.25, 3.24], ["Mg", 0.04, -3.25, 3.24], ["Mg", -3.25, 0.03, 3.24], ["Mg", -3.24, 3.24, 0.04], ["Mg", 3.24, -3.25, 0.04], ["Mg", 3.25, 3.25, -0.03], ["Mg", 3.25, -0.03, 3.24], ["Mg", -3.25, -3.25, -0.03]], "0": [["Te", -1.67, -1.68, 1.66], ["Te", 1.67, 1.67, 1.68], ["Te", 1.64, -1.69, -1.69], ["Te", -1.68, 1.66, -1.69], ["Mg", 3.23, -0.01, -3.24], ["Mg", 3.23, -3.24, -0.01], ["Mg", -3.26, 3.22, -0.01], ["Mg", -0.01, 3.23, 3.24], ["Mg", 3.24, 3.24, 0.01], ["Mg", -0.01, 3.23, -3.25], ["Mg", 3.24, -0.01, 3.25], ["Mg", -3.25, -0.01, 3.23], ["Mg", 0.0, -3.26, 3.23], ["Mg", -3.26, -0.02, -3.25], ["Mg", -0.03, -3.26, -3.25], ["Mg", -3.25, -3.26, 0.01]]}}}, "notes": {"on all the methods": ["Charges from +2 to −2 were calculated, in a supercell of 48 atoms whose images lie 11.2 Å apart. There, at one mean-value k-point, away from Γ, VASP relaxed 42 defect structures with PBEsol, and then, with r²SCAN+rVV10, the best at each charge that the defect held. A relaxation stops, often at its first step in the second functional, once it is predicted to gain under 4 meV more in the first or 8 meV in the second (16 after its first step), and that gain is counted. One that runs out of steps may have up to 50 meV left. The size correction (after Kumagai and Oba) uses a static permittivity of 7.9. Of the structures in PBEsol, 16 began from random distortions, at charges of +2, +1, 0 and −1. Where PBEsol left other forms near the best there, the lowest few were relaxed in r²SCAN+rVV10 too. Last, seven in PBEsol began from the best structure of a nearby charge. That stage found no clearly lower state that is counted.", "Only the nearest neighbours are listed, so longer bonds may be left out.", "Every value leaves out spin–orbit coupling, which in r²SCAN+rVV10 narrows the host's gap by 0.26 eV (11%).", "The host was relaxed with its symmetry kept. On a coarser k-mesh that both codes took, VASP's gap with the supercell's PAW files differs from our DFT code's in HSE06 by −0.081 eV (−3.0%), and in DD-RSH-CAM by −0.085 eV (−2.5%). The conduction-band bottom is set by our DFT code's gap, so depths below it from VASP's cells would change by as much against VASP's own.", "DD-RSH-CAM's share of exact exchange comes from the electronic permittivity in r²SCAN, and wasn't made self-consistent. Fitted to the screening in the random-phase approximation on r²SCAN's bands, its inverse range is 1.11 Å⁻¹.", "The search can still miss a lower structure. In 91 settled defects of a random sample, twelve further random starting structures at each charge that they held lowered the least energy at some Fermi level by over 0.1 eV in 11, in r²SCAN's first supercell. The median of those falls was 0.4 eV (17% of the gap), and the largest 1.9 eV. Counting unstable charges too, 27 of 424 states fell by over 0.1 eV. This record's values include no such further random structures.", "To scale any error here, 0.1 eV is 3.6% of this crystal's gap in HSE06. The tests and other runs of ours that the methods' notes cite mostly used earlier builds of the programs."], "on r²SCAN+rVV10": ["Aligned by the mean electrostatic potential, HSE06's valence-band top lies 0.29 eV below r²SCAN+rVV10's, and its conduction-band bottom 0.06 eV above r²SCAN+rVV10's, whose gap is 2.40 eV with the supercell's settings. Unless it is said below, a deep level stays put while those edges move, so its depth changes by that edge's shift.", "With r²SCAN+rVV10, VASP also relaxed the states that are stable or nearly so in a larger supercell, of 96 atoms whose images lie 15.8 Å apart, and corrected them likewise. That changed their energies by +0.01 eV at +2, −0.01 eV at +1, −0.02 eV at 0 and −0.01 eV at −1. The results include those changes, while the structures and the relaxation that follows a capture are the first cell's. Any other charge takes the change of the nearest one that was repeated. Counting from the valence-band top, the first cell alone gave (+2/+1) at 0.62 eV; (+1/0) at 1.09 eV.", "No negative state was found to be stable in the gap (though the crossing (0/−1) lies only 0.14 eV inside the conduction band).", "At a charge of +2, it has 4 Te at 2.64 Å, where Cd had 4 Te at 2.83 Å. At a charge of +1, with one unpaired electron and 88% of the atoms' spin on one Ge and four Te, it has 4 Te at 2.78 Å, where Cd had 4 Te at 2.83 Å. At a charge of 0, it has 4 Te at 2.90 Å, where Cd had 4 Te at 2.83 Å.", "At a charge of −2 it or the atoms near it can rearrange, but the best such structure that was found misses being stable by 0.60 eV where it comes nearest: it has 3 Te at 2.91 to 2.94 Å and 2 Mg at 3.06 to 3.09 Å, where Cd had 4 Te at 2.83 Å (of which 1 Te is now 3.70 Å away), and lies 1.1 Å off the site.", "These energies put the crystal 1 meV per atom above its competing phases of other formulas, which is within the functional's error, so it is taken as level with them, which narrows the chemical potentials' range or fixes them.", "Of that relaxation, 0.09 eV is the correction for the cell's size, mostly for the ions' polarisation beyond it. The motion and its forces are only those within the cell. By the forces that set off that motion, the phonons' mean energy is 23 meV, and so the Huang–Rhys factor is 13. That makes the band 0.20 eV wide at half its height in the cold, and 0.30 eV at 300 K. The two states' parabolas cross 1.6 eV up, which is the classical barrier to capture without light. Any error in HSE06's gap passes into these energies. Stiff modes rule the phonons' mean energy, so the Huang–Rhys factor is a lower bound. In our tests of an earlier version of this method in GaN, emission peaks were 0.15 to 0.9 eV too low, or 4 to 26% of its gap.", "With the Fermi level less than 0.37 eV above the valence-band top its energy is below zero, so it would form until it had pushed the Fermi level back.", "HSE06 often makes so wide a gap too narrow, by a few tenths of an eV or, in the widest, by over 2 eV, so levels may lie further from one edge or both than is given, and one just inside the true gap may be missed. The edges' error also passes into the formation energies of charged states, and of those with a shallow or localised carrier.", "The chemical potentials rest on energies at 0 K in r²SCAN+rVV10, by our DFT code, of the elements, the host and any competing phases, each relaxed within its symmetry and searched for lower magnetic states in small cells. Those phases were picked from lists of known and predicted crystals by earlier calculations and learned potentials' estimates, so one may have been missed. Unmeasured cells that seem to be only the host with a little of the guest weren't counted.", "The formation energy depends only on the difference between the two chemical potentials, and other pairs may give the same."], "on HSE06": ["Our DFT code then relaxed the perfect cell and five of the defect's structures in HSE06, on the same lattice but without dispersion forces. The perfect cell's atoms hardly moved. The valence-band top and the gap of 2.75 eV are HSE06's by our DFT code for the crystal's own cell, whose atoms were relaxed likewise, but on a k-mesh and with its symmetry kept. That hardly changed the gap.", "At each structure's end our DFT code searched for a lower electronic state, with the net spin free. The atoms were held in that search, so it can miss a state that is lower only once they have moved. For the states that count it found none more than 0.03 eV lower.", "With r²SCAN+rVV10, VASP also relaxed the states that are stable or nearly so in a larger supercell, of 96 atoms whose images lie 15.8 Å apart, and corrected them likewise. That changed their energies by +0.01 eV at +2, −0.01 eV at +1, −0.02 eV at 0 and −0.01 eV at −1. HSE06 wasn't run in that cell, and its energies at those charges are given the same changes. Any other charge takes the change of the nearest one that was repeated.", "As the Fermi level rises through the gap, the defect's charge goes from +2 to +1, then 0. (+2/+1) lies 0.65 eV above the valence-band top and 2.10 eV below the conduction-band bottom. (+1/0) lies 1.04 eV above the valence-band top and 1.71 eV below the conduction-band bottom. No negative state was found to be stable in the gap (though the crossing (0/−1) lies only 0.17 eV inside the conduction band).", "Counting from the valence-band top, the study from r²SCAN+rVV10's energies, in the same gap, has (+2/+1) at 0.59 eV; (+1/0) at 1.08 eV.", "At a charge of +2, it has 4 Te at 2.64 Å, where Cd had 4 Te at 2.83 Å. At a charge of +1, with one unpaired electron and 79% of the atoms' spin on four Te and one Ge, it has 4 Te at 2.76 Å, where Cd had 4 Te at 2.83 Å. At a charge of 0, it has 4 Te at 2.90 Å, where Cd had 4 Te at 2.83 Å.", "At a charge of −2 it can rearrange, but the best such structure that was found misses being stable by 0.57 eV where it comes nearest: it has 3 Te at 2.92 to 2.95 Å and 2 Mg at 3.07 to 3.10 Å, where Cd had 4 Te at 2.83 Å (of which 1 Te is now 3.69 Å away), and lies 1.1 Å off the site, and 2 Mg atoms have moved 0.7 Å towards the defect's site.", "The defect's own relaxation in HSE06 gained 0.00 eV at +2, 0.01 eV at +1, 0.00 eV at 0, 0.00 eV at −1 and 0.01 eV at −2.", "At a charge of +1 the defect can capture an electron from the conduction-band bottom, which frees 1.71 eV. The atoms then move, by 3.7 amu^½ Å in mass-weighted distance, and give 0.37 eV to phonons, so the emission peaks at 1.34 eV. Of that relaxation, 0.09 eV is the correction for the cell's size, mostly for the ions' polarisation beyond it. The motion and its forces are only those within the cell. By the forces that set off that motion, the phonons' mean energy is 22 meV, and so the Huang–Rhys factor is 17. That makes the band 0.21 eV wide at half its height in the cold, and 0.34 eV at 300 K. The two states' parabolas cross 1.2 eV up, which is the classical barrier to capture without light. Any error in HSE06's gap passes into these energies. Stiff modes rule the phonons' mean energy, so the Huang–Rhys factor is a lower bound. This hybrid's light, as it's calculated here, wasn't checked against measurement.", "HSE06 often makes so wide a gap too narrow, by a few tenths of an eV or, in the widest, by over 2 eV, so levels may lie further from one edge or both than is given, and one just inside the true gap may be missed."], "on DD-RSH-CAM": ["Our DFT code then relaxed the perfect cell and five of the defect's structures in DD-RSH-CAM, on the same lattice but without dispersion forces. The perfect cell's atoms moved by up to 0.01 Å, which gained 0.00 eV, and the defect's structures were given the same moves beforehand. The valence-band top and the gap of 3.36 eV are DD-RSH-CAM's by our DFT code for the crystal's own cell, whose atoms were relaxed likewise, but on a k-mesh and with its symmetry kept. That narrowed the gap by 0.01 eV. DD-RSH-CAM's share of exact exchange falls from 100% at short range to 18% at long range, which is the inverse of the crystal's electronic permittivity, and is half way between at 0.4 Å.", "At each structure's end our DFT code searched for a lower electronic state, with the net spin free. The atoms were held in that search, so it can miss a state that is lower only once they have moved. For the states that count it found none more than 0.03 eV lower.", "With r²SCAN+rVV10, VASP also relaxed the states that are stable or nearly so in a larger supercell, of 96 atoms whose images lie 15.8 Å apart, and corrected them likewise. That changed their energies by +0.01 eV at +2, −0.01 eV at +1, −0.02 eV at 0 and −0.01 eV at −1. DD-RSH-CAM wasn't run in that cell, and its energies at those charges are given the same changes. Any other charge takes the change of the nearest one that was repeated.", "As the Fermi level rises through the gap, the defect's charge goes from +2 to +1, then 0, then −1. (+2/+1) lies 1.03 eV above the valence-band top and 2.32 eV below the conduction-band bottom. (+1/0) lies 1.40 eV above the valence-band top and 1.95 eV below the conduction-band bottom. (0/−1) lies 3.24 eV above the valence-band top and 0.12 eV below the conduction-band bottom.", "Counting from the valence-band top, the study from r²SCAN+rVV10's energies, in HSE06's gap of 2.8 eV, has (+2/+1) at 0.59 eV; (+1/0) at 1.08 eV.", "At a charge of +2, it has 4 Te at 2.62 Å, where Cd had 4 Te at 2.84 Å. At a charge of +1, with one unpaired electron and 80% of the atoms' spin on four Te and one Ge, it has 4 Te at 2.75 Å, where Cd had 4 Te at 2.84 Å. At a charge of 0, it has 4 Te at 2.90 Å, where Cd had 4 Te at 2.84 Å. At a charge of −1, with one unpaired electron and 58% of the atoms' spin on one Ge, it has 3 Te at 2.88 to 2.91 Å, where Cd had 4 Te at 2.84 Å (of which 1 Te is now 3.69 Å away), and lies 1.2 Å off the site.", "At a charge of −2 it can rearrange, but the best such structure that was found misses being stable by 0.16 eV where it comes nearest: it has 3 Te at 2.92 to 2.96 Å and 2 Mg at 3.08 to 3.11 Å, where Cd had 4 Te at 2.84 Å (of which 1 Te is now 3.68 Å away), and lies 1.1 Å off the site, and 2 Mg atoms have moved 0.7 Å towards the defect's site.", "The defect's own relaxation in DD-RSH-CAM gained 0.01 eV at +2, 0.01 eV at +1, 0.00 eV at 0, 0.01 eV at −1 and 0.01 eV at −2.", "At a charge of +1 the defect can capture an electron from the conduction-band bottom, which frees 1.95 eV. The atoms then move, by 4.0 amu^½ Å in mass-weighted distance, and give 0.41 eV to phonons, so the emission peaks at 1.54 eV. Of that relaxation, 0.09 eV is the correction for the cell's size, mostly for the ions' polarisation beyond it. The motion and its forces are only those within the cell. By the forces that set off that motion, the phonons' mean energy is 22 meV, and so the Huang–Rhys factor is 19. That makes the band 0.22 eV wide at half its height in the cold, and 0.35 eV at 300 K. The two states' parabolas cross 1.5 eV up, which is the classical barrier to capture without light. Any error in DD-RSH-CAM's gap passes into these energies. Stiff modes rule the phonons' mean energy, so the Huang–Rhys factor is a lower bound. This hybrid's light, as it's calculated here, wasn't checked against measurement."]}, "run_times": ["HSE06 single point, with a search for lower states, in our DFT code, 2 runs (48 atoms): 160 to 207 s each on 8 vCPUs (AMD EPYC, Intel Xeon).", "HSE06 relaxation, with a search for lower states, in our DFT code, 6 runs (48 atoms): 78 to 904 s each on 8 vCPUs (AMD EPYC, Intel Xeon).", "HSE06 band edges of the host in our DFT code (8 atoms): 6 s on 16 vCPUs (AMD EPYC).", "HSE06 relaxation of the host's own cell in our DFT code (8 atoms): 12 s on 8 vCPUs (Intel Xeon).", "HSE06 band edges of the host in our DFT code (8 atoms): 13 s on 8 vCPUs (Intel Xeon).", "DD-RSH-CAM single point, with a search for lower states, in our DFT code, 2 runs (48 atoms): 216 to 375 s each on 8 vCPUs (AMD EPYC, Intel Xeon).", "DD-RSH-CAM relaxation, with a search for lower states, in our DFT code, 6 runs (48 atoms): 153 to 1,127 s each on 8 vCPUs (AMD EPYC, Intel Xeon).", "DD-RSH-CAM band edges of the host in our DFT code (8 atoms): 9 s on 16 vCPUs (AMD EPYC).", "DD-RSH-CAM relaxation of the host's own cell in our DFT code (8 atoms): 51 s on 8 vCPUs (Intel Xeon).", "DD-RSH-CAM band edges of the host in our DFT code (8 atoms): 52 s on 8 vCPUs (Intel Xeon).", "HSE06 single point of a reference in our DFT code, 2 runs (2 atoms): 16 to 17 s each on 8 vCPUs (AMD EPYC).", "r²SCAN+rVV10 single point, with a search for lower states, in our DFT code, 4 runs (48 atoms): 65 to 390 s each on 8 vCPUs (Intel Xeon).", "r²SCAN+rVV10 single point of a reference in our DFT code, 2 runs (2 atoms): 4 to 8 s each on 8 vCPUs (AMD EPYC, Intel Xeon).", "G₀W₀ of the host in our DFT code (8 atoms): 9 s on 16 vCPUs (AMD EPYC).", "G₀W₀ of a doped supercell in our DFT code, 2 runs (48 atoms): 62 to 253 s each on 16 vCPUs (AMD EPYC)."]}